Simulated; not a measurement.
{"formula": "Ba2Cu3AuSb4", "space_group": "P-4m2", "property": "plasma frequency and Fermi velocity", "method": {"name": "r²SCAN", "program": "The DFT code and BoltzTraP2 26.3.1", "known_error": "In our tests on 28 metals, its plasma frequencies missed the measured ones by 13% in the median and were mostly too high, most of all in the magnets Fe and FeSn, at 1.7 and 2.6 times the measured."}, "notes": ["BoltzTraP2 interpolated the bands from 550 irreducible k-points. The sums over the Fermi surface are at 300 K, without spin–orbit coupling. The plasma frequency is Drude's, unscreened. All electrons are taken to have one mean free path λ, which isn't calculated. Correlations that make electrons heavier are left out."], "values": {"plasma_frequency_eV": 4.32, "rms_fermi_velocity_1e5_m_per_s": 7.14, "resistivity_times_mean_free_path_1e-16_ohm_m2": 20.4, "lowest_plasma_frequency_eV": 2.18, "highest_plasma_frequency_eV": 5.06, "resistivity_times_mean_free_path_along_best_axis_1e-16_ohm_m2": 15.3, "resistivity_times_mean_free_path_along_worst_axis_1e-16_ohm_m2": 61.6}, "structure": {"cell": {"a": 4.763, "c": 10.76}, "sites": [["Ba", "2g", 0, 0.5, 0.243], ["Cu", "1a", 0, 0, 0], ["Cu", "2g", 0, 0.5, 0.621], ["Au", "1b", 0.5, 0.5, 0], ["Sb", "1c", 0.5, 0.5, 0.5], ["Sb", "1d", 0, 0, 0.5], ["Sb", "2g", 0, 0.5, 0.8667]], "relaxed_in": "r²SCAN", "starting_structure": "a calculated one from the Alexandria database"}, "ground_state": {"method": "r²SCAN", "program": "dft", "energy_above_hull_meV_per_atom": 31, "magnetic_order": "none"}, "notes_on_the_results": {"notes": ["The plasma frequency is 5.06 eV in the ab plane and 2.18 along c, with a root mean square of 4.32. On their own k-mesh, these sums have 0.34 states per eV and atom at the Fermi level.", "The resistivity times λ is 15.3 × 10⁻¹⁶ Ω m² in the ab plane and 61.6 along c, with a harmonic mean of 20.4."]}, "run_times": {"this_property": ["r²SCAN single point with band energies (10 atoms, 192 k-points, bands at 40 k-points): 33 s on 4 vCPUs (AMD EPYC).", "r²SCAN single point with band energies, 6 runs (10 atoms, 192 k-points): from 17 s (bands at 93 k-points) to 51 s (bands at 320 k-points) on 16 vCPUs (AMD EPYC), summing to 3.6 min.", "BoltzTraP2, band interpolation and Boltzmann transport, 4 runs (10 atoms, 6 bands): from 6 s (93 irreducible k-points) to 10 s (550 irreducible k-points) on 4 vCPUs (AMD EPYC), summing to 32 s.", "Together these used 62 vCPU-minutes."]}}